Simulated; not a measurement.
{"formula": "V2W3", "space_group": "P-1", "property": "orbital make-up of the electronic states", "method": {"name": "r²SCAN, with Löwdin's projections of the states", "program": "our DFT code", "known_error": "In our tests on 61 crystals, our DFT code and VASP agreed within 0.05 eV on a centre and 1 point on a share nine times in ten, but another choice of orbitals often changes a share by 10 to 60% of itself, and typically moves a centre by 0.1 eV, or by 0.3 for an early metal's d and 0.7 for a metal's p."}, "notes": ["Our DFT code projects the states on free atoms' orbitals, made orthogonal by Löwdin's method, and our own script averages over energy, so counts and shares are approximate.", "A shell's centre is the mean energy of the middle 80% of its filled states, over all its element's atoms, and its marks are the means around their 10% and 90% points. Its count includes its share of the bonds, so a formally empty shell has one too.", "Energies are from the Fermi level, and states are counted down to −17 eV. A shell may have gaps between its marks, so its centre is a mean and needn't be a level. Weight in a distant band can pull a mark far out, and the centre too.", "Densities of states are of both spins, and are converged to about 5%, except beside narrow peaks and in dips. Those at the Fermi level are averaged over about 0.1 eV, so beside a steep edge they take in its tail.", "The rest of the states lies in shells that aren't named, such as most elements' outer s, or in no orbital, as between the atoms. Most metals' empty p shells aren't projected on, so their neighbours' counts and shares take in part of that weight.", "These states are calculated without spin–orbit coupling, which would split W 5d."], "values": {"filled_shells": {"V 3d": {"electrons_per_atom": 3.9, "centre_eV": -1.54, "lower_mark_eV": -3.8, "upper_mark_eV": -0.3}, "W 5d": {"electrons_per_atom": 5.0, "centre_eV": -2.49, "lower_mark_eV": -4.4, "upper_mark_eV": -0.8}}, "states_at_the_fermi_level_per_eV_per_atom": 0.56, "mean_states_per_eV_per_atom_in_ranges_from_the_fermi_level": {"−1.5 to 0 eV": 1.26, "−0.3 to 0 eV": 0.85, "0 to 0.3 eV": 0.47, "0 to 1.5 eV": 0.52}, "shares_at_the_fermi_level_percent": {"V 3d": 51, "W 5d": 30, "the rest": 19}, "states_at_the_fermi_level_per_eV_per_atom_of_its_element": {"V 3d": 0.72, "W 5d": 0.28}}, "structure": {"cell": {"a": 5.12, "b": 5.127, "c": 6.74, "alpha": 69.81, "beta": 78.31, "gamma": 63.36}, "sites": [["V", "2i", 0.0492, 0.252, 0.3978], ["V", "2i", 0.2483, 0.2508, 0.001], ["W", "2i", 0.1482, 0.75, 0.2015], ["W", "2i", 0.3486, 0.7492, 0.8006], ["W", "2i", 0.4494, 0.2477, 0.603]], "relaxed_in": "r²SCAN", "starting_structure": "a calculated one from the Alexandria database"}, "ground_state": {"method": "r²SCAN", "program": "our DFT code", "energy_above_hull_meV_per_atom": 5, "magnetic_order": "none"}, "notes_on_the_results": {"notes": ["Within 1.5 eV of the Fermi level the density of states, per eV and atom and averaged over about 0.1 eV, is highest (1.48) at −0.75 eV. It stays above half of that from −2.73 to −0.08 eV. Within 1.5 eV of the Fermi level it is lowest (0.39) at +0.45 eV."]}, "run_times": {"this_property": ["Our DFT code, r²SCAN single point with density of states (10 atoms, 384 k-points, 2,475-point k-mesh for the density of states): 67 s on 16 vCPUs (AMD EPYC)."]}}